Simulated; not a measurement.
{"formula": "La4Rh2In5", "space_group": "P2/m", "property": "plasma frequency and Fermi velocity", "method": {"name": "r²SCAN", "program": "The DFT code and BoltzTraP2 26.3.1", "known_error": "In our tests on 28 metals, its plasma frequencies missed the measured ones by 13% in the median and were mostly too high, most of all in the magnets Fe and FeSn, at 1.7 and 2.6 times the measured."}, "notes": ["BoltzTraP2 interpolated the bands from 3900 irreducible k-points. The sums over the Fermi surface are at 300 K, without spin–orbit coupling. The plasma frequency is Drude's, unscreened. All electrons are taken to have one mean free path λ, which isn't calculated. Correlations that make electrons heavier are left out."], "values": {"plasma_frequency_eV": 3.34, "rms_fermi_velocity_1e5_m_per_s": 4.56, "resistivity_times_mean_free_path_1e-16_ohm_m2": 21.4, "lowest_plasma_frequency_eV": 2.89, "highest_plasma_frequency_eV": 4.06, "resistivity_times_mean_free_path_along_best_axis_1e-16_ohm_m2": 15.2, "resistivity_times_mean_free_path_along_worst_axis_1e-16_ohm_m2": 28.2}, "structure": {"cell": {"a": 7.917, "b": 3.862, "c": 9.802, "beta": 93.98}, "sites": [["La", "2m", 0.2783, 0, 0.5544], ["La", "2m", 0.3295, 0, 0.1498], ["Rh", "2n", 0.4192, 0.5, 0.3542], ["In", "1b", 0, 0.5, 0], ["In", "2n", 0.0463, 0.5, 0.3195], ["In", "2n", 0.3143, 0.5, 0.8443]], "relaxed_in": "r²SCAN", "starting_structure": "a calculated one from the Alexandria database"}, "ground_state": {"method": "r²SCAN", "program": "dft", "energy_above_hull_meV_per_atom": 79, "magnetic_order": "none"}, "notes_on_the_results": {"notes": ["The plasma frequency is 4.06 eV along b, 2.94 at 16° from a and 2.89 at 16° from the normal to the ab plane, with a root mean square of 3.34. On their own k-mesh, these sums have 0.56 states per eV and atom at the Fermi level.", "The resistivity times λ is 15.2 × 10⁻¹⁶ Ω m² along b, 25.7 at 9° from a and 28.2 at 9° from the normal to the ab plane, with a harmonic mean of 21.4."]}, "run_times": {"this_property": ["r²SCAN single point with band energies, 11 runs (11 atoms, 150 k-points): from 16 s (bands at 74 k-points) to 83 s (bands at 1,395 k-points) on 16 vCPUs (AMD EPYC), summing to 7.8 min.", "BoltzTraP2, band interpolation and Boltzmann transport, 4 runs (11 atoms): from 2 s (8 bands, 74 irreducible k-points) to 10 s (9 bands, 1,395 irreducible k-points) on 4 vCPUs (AMD EPYC), summing to 20 s.", "BoltzTraP2, band interpolation and Boltzmann transport (11 atoms, 9 bands, 3,900 irreducible k-points): 36 s on 32 vCPUs (AMD EPYC).", "Together these used 2.4 vCPU-hours."]}}